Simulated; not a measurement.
{"formula": "LuC2", "space_group": "I4/mmm", "property": "relaxed structure and ground state", "method": {"name": "PBE", "program": "VASP 6.6.1", "in_general": "The crystal is relaxed with density functional theory in VASP, a plane-wave PAW code, using PBE, a GGA functional, with spin. DFT starts from a learned potential's guess (PET-MAD or PET-OMat) where that lies near the starting structure, and from the starting structure too where the guess goes far. A few collinear magnetic orders are tried wherever a moment survives, and the relaxation keeps the starting symmetry unless such an order lowers it. All this is at 0 K, for perfectly ordered crystals, without zero-point energy, spin–orbit coupling, a Hubbard U or long-range dispersion forces. VASP gives the energies, forces and stresses, and our own optimiser moves the atoms and the cell, with the stress corrected for the finite cutoff."}, "structure": {"cell": {"a": 3.578, "c": 6.051}, "sites": [["Lu", "2a", 0, 0, 0], ["C", "4e", 0, 0, 0.392]], "relaxed_in": "PBE", "starting_structure": "a calculated one from the Materials Project", "before_relaxation": {"space_group": "I4/mmm", "cell": {"a": 3.566, "c": 6.058}, "sites": [["Lu", "2a", 0, 0, 0], ["C", "4e", 0, 0, 0.3921]]}}, "values": {"volume_Å3_per_atom": 12.91, "density_g_per_cm3": 8.53, "formation_energy_eV_per_atom": -0.136, "band_gap_eV": 0.0, "magnetic_order": "none"}, "notes_on_the_results": {"notes": ["Relaxed LuC₂: space group I4/mmm, 3 atoms in the primitive cell, 12.91 Å³ per atom, 8.53 g/cm³", "Neighbours: Lu has 10 C (2 at 2.37 and 8 at 2.61 Å) and 4 Lu at 3.58 Å. C has 1 C at 1.31 Å and 5 Lu (1 at 2.37 and 4 at 2.61 Å).", "Formation energy: −0.136 eV per atom, from hcp Lu (space group P6_3/mmc) and graphite (space group P6_3/mmc).", "Magnetism: no moments. No lower state came from starting with parallel spins.", "Band gap (PBE): none, so it is a metal. The density of states at the Fermi level, averaged over about 0.1 eV, is 0.24 per eV per atom."]}, "run_times": {"this_calculation": ["VASP, PBE single point, 3 runs (3 atoms, light settings): from 10 s (600 k-points) to 17 s (600 k-points, spin-polarised) on 16 vCPUs (AMD EPYC), summing to 40 s.", "The learned potential PET-OMat, finite-difference Hessian to precondition DFT's relaxation, 2 runs (3 atoms): 12 to 13 s each on 4 vCPUs (AMD EPYC).", "VASP, PBE relaxation, 2 runs (3 atoms, 2 steps): 21 s (576 k-points) and 36 s (15×15×15 k-mesh) on 16 vCPUs.", "VASP, PBE single point with band energies (3 atoms, 1,152 k-points, bands at 307 k-points): 41 s on 16 vCPUs (Intel Xeon).", "Together these used 38 vCPU-minutes."]}}